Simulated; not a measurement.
{"formula": "MnV(PO4)2", "space_group": "P2_1/m", "property": "effective masses", "method": {"name": "r²SCAN+U without spin–orbit coupling or phonons, as the bare bands' conductivity masses, averaged over each edge's carriers at 300 K", "program": "The DFT code and BoltzTraP2 26.3.1"}, "notes": ["A carrier's mass is the harmonic mean over directions.", "The distance to the next band is the least at one k-point, among the states within 0.1 eV of the edge.", "A density-of-states mass is that of one band with both spins which would hold as many carriers.", "The moments are held in their order, which a real crystal may have lost at 300 K. Another order, even of nearly the same energy, can halve or double a heavy mass.", "Values are capped at 50 mₑ. A heavier mass is only rough, and the interpolation's noise can make it far too light.", "These masses can depend strongly on the U, and with the same U two codes differed by a quarter in one of our tests. Real carriers in such a crystal may hop as small polarons, which are left out.", "Coordinates of k are in the reciprocal axes of the conventional cell.", "The remaining notes are on the crystal's structure and ground state.", "In our tests on oxides, the gap in r²SCAN with a U missed measured ones by 0.5 eV on average, and was about as often too wide as too narrow.", "r²SCAN+U can choose the wrong magnetic order, or give one to a crystal that really has none."], "caution": "Some of these results are doubtful; see the notes after them.", "structure": {"cell": {"a": 4.852, "b": 5.911, "c": 9.903, "beta": 88.96}, "sites": [["Mn", "2e", 0.0503, 0.25, 0.2303], ["V", "2e", 0.4666, 0.25, 0.7228], ["P", "2e", 0.584, 0.25, 0.4103], ["P", "2e", 0.877, 0.25, 0.8982], ["O", "2e", 0.1822, 0.25, 0.8521], ["O", "2e", 0.2775, 0.25, 0.4006], ["O", "2e", 0.6569, 0.25, 0.5655], ["O", "2e", 0.8523, 0.25, 0.0481], ["O", "4f", 0.2821, 0.552, 0.1721], ["O", "4f", 0.2736, 0.5424, 0.6564]], "relaxed_in": "r²SCAN+U (U = 1.7 eV on Mn and 1 eV on V)", "starting_structure": "a calculated one from the Materials Project"}, "values": {"electron_mass_mₑ": 5.9, "electron_masses_by_direction_mₑ": {"normal to the bc plane": 2.8, "along b": 7.9, "along c": "over 50"}, "electron_density_of_states_mass_mₑ": 3.6, "effective_density_of_conduction_states_at_300_K_per_cm3": 1.7e+20, "conduction_bottom_at": "zone-boundary point k = (0.5, 0, 0)", "distance_to_the_next_conduction_band_of_its_spin_eV": 0.03, "distance_to_the_conduction_bottom_of_the_other_spin_eV": 1.08, "hole_mass_mₑ": 2.5, "hole_masses_by_direction_mₑ": {"at 9° from [101]": 1.3, "along b": 3.2, "at 29° from [10−1]": 9.8}, "hole_density_of_states_mass_mₑ": 3.2, "effective_density_of_valence_states_at_300_K_per_cm3": 1.4e+20, "valence_top_at": "near k = (0, 0.37, 0.5)", "distance_to_the_next_valence_band_of_its_spin_eV": 0.0, "distance_to_the_valence_top_of_the_other_spin_eV": 1.84}, "ground_state": {"method": "r²SCAN+U", "program": "dft", "energy_above_hull_meV_per_atom": 45, "magnetic_order": "ferromagnetic"}, "notes_on_the_results": {"notes": ["Electrons, whose edge lies at the zone-boundary point k = (0.5, 0, 0): 2.76 mₑ normal to the bc plane, 7.94 along b and 54 along c, with a harmonic mean of 5.92. Their density-of-states mass, that of one band with both spins which would hold as many carriers as all their valleys do, is 3.59 mₑ. At the edge's own wavevector, the next band of its spin lies 0.31 eV higher. Among the states within 0.1 eV of the edge, that vertical distance falls to about 0.03 eV. The other spin's edge lies about 1.08 eV higher.", "The gap of these bands, 0.33 eV, is well under HSE06's, 1.35, but HSE06 can overstate the gaps of such compounds, so either may be the nearer.", "The real crystal may be a metal, without these band edges.", "The remaining notes are on the crystal's structure and ground state.", "Another structure of this formula, one from the Materials Project in space group P1, lies 28 meV per atom below the crystal."], "on_the_method": {"known_error": "We have no test on magnets or on bands as narrow as its electrons', whose masses depend strongly on the functional and the U, and whose real carriers often hop as small polarons."}}, "run_times": {"this_property": ["r²SCAN+U single point with band energies, 7 runs (24 atoms, 192 k-points, spin-polarised): from 24 s (bands at 51 k-points) to 65 s (bands at 320 k-points) on 16 vCPUs (AMD EPYC), summing to 5.5 min.", "BoltzTraP2, band interpolation and Boltzmann transport (24 atoms, 6 bands, 616 irreducible k-points): 30 s on 4 vCPUs (AMD EPYC).", "Together these used 89 vCPU-minutes."]}}